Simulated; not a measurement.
{"formula": "Sc2MnZn3", "space_group": "P6_3/mmc", "property": "plasma frequency and Fermi velocity", "method": {"name": "r²SCAN", "program": "The DFT code and BoltzTraP2 26.3.1", "known_error": "In our tests on 28 metals, its plasma frequencies missed the measured ones by 13% in the median and were mostly too high, most of all in the magnets Fe and FeSn, at 1.7 and 2.6 times the measured."}, "notes": ["BoltzTraP2 interpolated the bands from 1440 irreducible k-points. The sums over the Fermi surface are at 300 K, without spin–orbit coupling. The plasma frequency is Drude's, unscreened. All electrons are taken to have one mean free path λ, which isn't calculated. Correlations that make electrons heavier are left out.", "These are the figures of the magnetic order that is given, and can change much with that order.", "The remaining notes are on the crystal's structure and ground state.", "r²SCAN can give a metal moments that are too large, or that the real one lacks, and can choose the wrong order."], "values": {"plasma_frequency_eV": 3.97, "rms_fermi_velocity_1e5_m_per_s": 3.85, "resistivity_times_mean_free_path_1e-16_ohm_m2": 12.9, "lowest_plasma_frequency_eV": 3.09, "highest_plasma_frequency_eV": 4.34, "resistivity_times_mean_free_path_along_best_axis_1e-16_ohm_m2": 10.9, "resistivity_times_mean_free_path_along_worst_axis_1e-16_ohm_m2": 20.8, "spin_polarisation_of_current_percent": 20}, "structure": {"cell": {"a": 5.237, "c": 8.502}, "sites": [["Sc", "4f", "1/3", "2/3", 0.0617], ["Mn", "2a", 0, 0, 0], ["Zn", "6h", 0.8307, 0.6614, 0.25]], "relaxed_in": "r²SCAN", "starting_structure": "a calculated one from the Alexandria database"}, "ground_state": {"method": "r²SCAN", "program": "dft", "energy_above_hull_meV_per_atom": 6, "magnetic_order": "ferromagnetic"}, "notes_on_the_results": {"notes": ["The plasma frequency is 4.34 eV in the ab plane and 3.09 along c, with a root mean square of 3.97.", "The resistivity times λ is 10.9 × 10⁻¹⁶ Ω m² in the ab plane and 20.8 along c, with a harmonic mean of 12.9.", "The mean plasma frequency is 3.07 eV for the majority spin and 2.52 eV for the minority spin, which add in squares. In these sums the two spins have 0.28 and 0.41 states per eV and atom, with root-mean-square velocities of 4.68 and 3.16 × 10⁵ m/s. With one relaxation time, the current's spin polarisation is 20%, in favour of the majority spin."]}, "run_times": {"this_property": ["r²SCAN single point with band energies, 12 runs (12 atoms, 864 k-points, spin-polarised): from 20 s (bands at 48 k-points) to 54 s (bands at 480 k-points) on 16 vCPUs (AMD EPYC), summing to 7.4 min.", "BoltzTraP2, band interpolation and Boltzmann transport, 5 runs (12 atoms): from 6 s (17 bands, 105 irreducible k-points) to 24 s (17 bands, 1,440 irreducible k-points) on 4 vCPUs (Intel Xeon), summing to 56 s.", "Together these used 2.0 vCPU-hours."]}}